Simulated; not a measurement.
{"title": "Electromigration barriers: the Si adatom on YSi(010)", "crystal": {"formula": "YSi", "structure": "CrB type", "space group": "Cmcm (63)", "r²SCAN conventional cell's edges in Å, and its angles": [4.285, 10.562, 3.841, 90.0, 90.0, 90.0]}, "face": "An ideal cut, bare and relaxed, with no search for a reconstruction or segregation. It has Y outermost. Of this plane's 4 ideal cuts it's the lowest in r²SCAN, at the exact composition. Of the 5 densest lattice planes that were compared, this has the lowest r²SCAN surface energy, as the mean of a cut's two sides. Those cuts are all between whole layers. A face with only part of its top layer wasn't among them, and can be lower.", "method": "Plane-wave PAW DFT, in a periodic slab of 64 atoms, 8.1 Å thick, with its lowest layers held, about 15 Å of vacuum and a dipole correction, at the perfect crystal's lattice at 0 K, with no spin–orbit coupling or zero-point energy. The learned potential PET-MAD proposed the starting structures, and gives none of the values. Structures and vibrations are r²SCAN's, without spin, with 0.25 eV of Gaussian smearing and k-points about 0.20 Å⁻¹ apart. Energies are single points on an interpolated mesh that is twice as fine, extrapolated from 0.15 eV of smearing to none, each with a search for lower electronic and magnetic states at 0.41 Å⁻¹. PBEsol and RPBE take those structures, scaled to their own volumes of the crystal. The smooth cutoff's middle is 360 eV in r²SCAN and 360 eV in the others.", "lab_check": "This method missed its lab check. The main method differed from 11 measured barriers of a metal's own adatom, on faces of Al, Cu, Ir, Rh and W, by 22% on average (9 too high), and gave no value for 1 more. Our limit for passing is 20%. Vacancies, formation energies and compounds' faces are unchecked.", "our_tests": "In r²SCAN, on pure metals, larger slabs moved 47 defects' easiest barriers on average by 5% of their mean size (0.29 eV at most, and 8 by over 10%), their formation energies by 10% (0.22 eV, and 22), and 39 activation energies by 4% (0.28 eV, and 7). Denser k-points moved barriers and activation energies by under 1% on average, and δD's prefactor by up to twofold. Compounds' faces weren't tested so. A search can miss a lower form or route. ", "about": "As this defect travels it carries 1 Si atom with it. A migration barrier is the highest saddle of the lowest route found on which the defect advances without end, over the lowest form that has the same atoms, which needn't lie on that route. How much it carries depends on its number too, so the activation energy adds its formation energy, with atoms taken from or given to the bulk. That is an effective energy at 300 °C, with the chemical potentials that the bulk's single defects set at the exact composition. δD is its number per area in equilibrium, with its vibrations' entropy, times its diffusion coefficient and an atom's volume, on a terrace with no steps or thermal expansion. Neither δD nor the activation energy is given where it forms for under 0.15 eV in this slab, since a face with so cheap a defect wouldn't stay as it was cut. Rates are from classical harmonic transition-state theory, with the forms in equilibrium with each other, and are poor for barriers under about 0.15 eV. All methods use r²SCAN's vibrations of all the free atoms, in which any mode under 0.6 THz counts as that, but for a saddle's unstable one. Diffusion is that of a walk on the listed hops. A hop with no prefactor of its own takes that of r²SCAN's limiting one, and a form with no vibrations of its own takes the entropy of r²SCAN's lowest. The walk's count of parallel paths can be threefold off. The temperatures stand for a working chip, an accelerated test and the hottest step in making its wiring, at zero pressure. The current's force isn't calculated here. Lengths are in Å, volumes in Å³, charges in e and moments in μB. Bader charges are rough, and are left out where the program found their basins unstable.", "search": {"about": "The potential tried the extra atom's hops, alone and in exchange with a neighbour. The defect could have at most two further misplaced atoms or empty sites, within about 5 Å, and no deeper than 1.6 Å. That width left out its displaced neighbours. A second search, from another seed, went on from the first. It sought no saddle over 7 eV. r²SCAN screened the likely hops by single points, and refined the lowest routes by climbing-image elastic bands.", "on the potential": {"forms": 4, "elastic bands": 18}, "in r²SCAN": {"single points": 8, "relaxations": 1, "elastic bands": 2}}, "supercell": [[7.6815, -8.57, 0.0], [7.6815, 8.57, 0.0], [0.0, 0.0, 23.0]], "top layers of the clean face, in r²SCAN": {"Si": {"mean Bader charge": -1.47}, "Y": {"mean Bader charge": 1.49}}, "forms, with energies over each method's lowest": [{"form": 1, "energy, eV": {"r²SCAN": 0.0, "PBEsol": 0.0, "RPBE": 0.0}, "in r²SCAN": {"parts": [{"part": "Si adatom", "height over the top": 1.43, "straight beneath": "Si, 2.3 down", "neighbours": {"Si": "1 at 2.31", "Y": "4 at 3.05"}, "Bader charge": -1.19}], "structure": {"elements, in order": "Si8Y8Si25Y24", "positions": [[0.9602, 0.0, 7.1848], [4.8009, -4.285, 7.1848], [4.8009, 0.0, 7.1848], [4.8009, 4.285, 7.1848], [8.6416, -4.285, 7.1848], [8.6416, 0.0, 7.1848], [8.6416, 4.285, 7.1848], [12.4824, 0.0, 7.1848], [2.8805, 2.1425, 6.5], [6.7213, -2.1425, 6.5], [6.7213, 2.1425, 6.5], [6.7213, 6.4275, 6.5], [10.562, -2.1425, 6.5], [10.562, 2.1425, 6.5], [2.8805, -2.1425, 6.5], [6.7213, -6.4275, 6.5], [2.8806, 0.0013, 8.7473], [8.6062, -6.4275, 12.3747], [2.8806, 2.1418, 13.7481], [6.7186, -4.2839, 8.7601], [4.8043, -2.1285, 12.4873], [6.7217, -2.143, 14.0947], [6.724, -0.0013, 8.7602], [4.8362, 2.1424, 12.3735], [6.741, 2.142, 14.0138], [6.724, 4.286, 8.7602], [12.4857, -2.1569, 12.487], [6.7212, 6.427, 14.0949], [10.562, -4.2865, 8.7475], [8.6383, -2.1569, 12.4868], [10.5619, -2.1597, 14.0715], [10.5621, -0.0039, 8.7587], [8.643, 2.1421, 12.4248], [10.5621, 2.1421, 14.0468], [10.5621, 4.2886, 8.7588], [8.6382, 6.4415, 12.4874], [2.8805, -2.1265, 14.0719], [14.4001, -0.0013, 8.7601], [12.4809, 2.1421, 12.4243], [6.701, -6.428, 14.0141], [2.8816, 2.142, 16.0621], [8.6312, -6.4277, 9.4103], [2.8804, -0.0225, 11.7301], [1.0406, 0.1145, 14.7289], [4.8011, -2.1408, 9.4317], [6.7047, -4.2651, 11.7613], [4.7992, -4.2953, 14.6409], [4.8115, 2.1423, 9.4099], [6.7379, -0.0204, 11.7612], [4.7204, 0.1146, 14.7292], [12.4826, -2.1445, 9.4317], [6.738, 4.3049, 11.7613], [4.7203, 4.1694, 14.7293], [8.6415, -2.1445, 9.4317], [10.5619, -4.263, 11.7303], [8.7222, -4.4005, 14.7289], [8.6484, 2.1423, 9.4222], [10.562, -0.0179, 11.7621], [8.6436, 0.0095, 14.6407], [8.6415, 6.4292, 9.4318], [10.5619, 4.3024, 11.7624], [8.6434, 4.2747, 14.6411], [12.4758, 2.1423, 9.4221], [14.3862, -0.0204, 11.7612], [12.4804, 0.0094, 14.6406]]}}}], "hops, with energies likewise": [{"hop": 1, "from form": 1, "to form": 1, "moves": ["Si goes 3.84 Å"], "saddle, eV": {"r²SCAN": 1.5, "PBEsol": 1.32, "RPBE": 1.28}, "r²SCAN Vineyard prefactor from form 1, THz": 9.2}, {"hop": 2, "from form": 1, "to form": 1, "moves": ["Si goes 4.29 Å"], "saddle, eV": {"r²SCAN": 2.59, "PBEsol": 2.33, "RPBE": 2.26}, "r²SCAN Vineyard prefactor from form 1, THz": 61.0}], "directions": {"along [001]": {"the hops in one period of r²SCAN's route, each in some orientation and sense": [1], "limiting hop": {"r²SCAN": 1, "PBEsol": 1, "RPBE": 1}, "migration barrier, eV": {"r²SCAN": 1.5, "PBEsol": 1.32, "RPBE": 1.28, "spread": "0.22 eV, or 16% of their mean size"}, "rates": {"r²SCAN unstable mode, i THz": 2.5, "r²SCAN Vineyard prefactor from form 1, in the fixed cell, THz": 9.2, "log10 of the passages over one such saddle each way, per second, over the number of defects in the lowest form": {"100 °C": {"r²SCAN": -7.3, "PBEsol": -4.8, "RPBE": -4.4, "spread": 2.9}, "300 °C": {"r²SCAN": -0.2, "PBEsol": 1.4, "RPBE": 1.7, "spread": 1.9}, "400 °C": {"r²SCAN": 1.7, "PBEsol": 3.1, "RPBE": 3.4, "spread": 1.7}}}, "log10 of the defect's own diffusion coefficient at 300 °C, in cm²/s": {"r²SCAN": -15.1, "PBEsol": -13.4, "RPBE": -13.2}, "limiting saddle, in r²SCAN": {"moving atoms": [{"element": "Si", "off the straight line": 0.09, "neighbours": {"Si": "2 at 2.69", "Y": "2 at 2.75"}, "Bader charge": -0.92}], "structure": {"elements, in order": "Si8Y8Si25Y24", "positions": [[0.9602, 0.0, 7.1848], [4.8009, -4.285, 7.1848], [4.8009, 0.0, 7.1848], [4.8009, 4.285, 7.1848], [8.6416, -4.285, 7.1848], [8.6416, 0.0, 7.1848], [8.6416, 4.285, 7.1848], [12.4824, 0.0, 7.1848], [2.8805, 2.1425, 6.5], [6.7213, -2.1425, 6.5], [6.7213, 2.1425, 6.5], [6.7213, 6.4275, 6.5], [10.562, -2.1425, 6.5], [10.562, 2.1425, 6.5], [2.8805, -2.1425, 6.5], [6.7213, -6.4275, 6.5], [2.8812, -0.0015, 8.763], [8.6636, -6.4275, 12.4546], [2.9847, 2.1425, 14.1698], [6.721, -4.2844, 8.7503], [4.8009, -2.1826, 12.4143], [6.7557, -2.1979, 14.0098], [6.7206, -0.0015, 8.763], [4.8009, 2.1425, 12.428], [6.6171, 2.1425, 14.1698], [6.7206, 4.2865, 8.763], [12.4824, -2.1024, 12.4143], [6.7556, 6.4829, 14.0098], [10.5627, -4.2835, 8.763], [8.6416, -2.1425, 12.4143], [10.5276, -2.0871, 14.0098], [10.5623, -0.0006, 8.7503], [8.6197, 2.1425, 12.4546], [10.5453, 2.1425, 14.0427], [10.5623, 4.2856, 8.7503], [8.6416, 6.4275, 12.4143], [2.8461, -2.1979, 14.0099], [14.4025, -0.0006, 8.7503], [12.4824, 2.1425, 12.4293], [6.738, -6.4275, 14.0427], [4.8011, 2.1425, 16.1511], [8.6412, -6.4275, 9.4241], [2.8904, 0.006, 11.7846], [0.9993, 0.0169, 14.6449], [4.8009, -2.144, 9.4226], [6.736, -4.3084, 11.7446], [4.8009, -4.3059, 14.616], [4.8009, 2.1425, 9.4255], [6.7114, 0.0061, 11.7846], [4.8009, -0.1728, 14.6727], [12.4824, -2.141, 9.4226], [6.7114, 4.2789, 11.7846], [4.8009, 4.4578, 14.6727], [8.6416, -2.1425, 9.4256], [10.5719, -4.2911, 11.7847], [8.6808, -4.3019, 14.6449], [8.6421, 2.1425, 9.4241], [10.5473, 0.0234, 11.7446], [8.6025, 0.0169, 14.6449], [8.6416, 6.4275, 9.4256], [10.5473, 4.2616, 11.7446], [8.6025, 4.2681, 14.6449], [12.4824, 2.1425, 9.4135], [14.4174, 0.0234, 11.7446], [12.4824, 0.0209, 14.616]]}}}, "across [001]": {"the hops in one period of r²SCAN's route, each in some orientation and sense": [2], "limiting hop": {"r²SCAN": 2, "PBEsol": 2, "RPBE": 2}, "migration barrier, eV": {"r²SCAN": 2.59, "PBEsol": 2.33, "RPBE": 2.26, "spread": "0.32 eV, or 13% of their mean size"}, "rates": {"r²SCAN unstable mode, i THz": 4.6, "r²SCAN Vineyard prefactor from form 1, in the fixed cell, THz": 61.0, "log10 of the passages over one such saddle each way, per second, over the number of defects in the lowest form": {"100 °C": {"r²SCAN": -21.1, "PBEsol": -17.7, "RPBE": -16.8, "spread": 4.3}, "300 °C": {"r²SCAN": -9.0, "PBEsol": -6.7, "RPBE": -6.1, "spread": 2.9}, "400 °C": {"r²SCAN": -5.6, "PBEsol": -3.7, "RPBE": -3.2, "spread": 2.4}}}, "log10 of the defect's own diffusion coefficient at 300 °C, in cm²/s": {"r²SCAN": -23.7, "PBEsol": -21.5, "RPBE": -20.9}, "limiting saddle, in r²SCAN": {"moving atoms": [{"element": "Si", "off the straight line": 0.16, "neighbours": {"Y": "2 at 2.68", "Si": "2 at 2.86"}, "Bader charge": -0.78}], "structure": {"elements, in order": "Si8Y8Si25Y24", "positions": [[0.9602, 0.0, 7.1848], [4.8009, -4.285, 7.1848], [4.8009, 0.0, 7.1848], [4.8009, 4.285, 7.1848], [8.6416, -4.285, 7.1848], [8.6416, 0.0, 7.1848], [8.6416, 4.285, 7.1848], [12.4824, 0.0, 7.1848], [2.8805, 2.1425, 6.5], [6.7213, -2.1425, 6.5], [6.7213, 2.1425, 6.5], [6.7213, 6.4275, 6.5], [10.562, -2.1425, 6.5], [10.562, 2.1425, 6.5], [2.8805, -2.1425, 6.5], [6.7213, -6.4275, 6.5], [2.8805, 0.0045, 8.7566], [8.6413, -6.408, 12.4698], [2.8805, 2.2219, 14.2341], [6.7199, -4.285, 8.7513], [4.7791, -2.1178, 12.4175], [6.6414, -2.1049, 14.0179], [6.7213, 0.0, 8.7543], [4.8013, 2.162, 12.4698], [6.8011, 2.1049, 14.0179], [6.7227, 4.285, 8.7513], [12.4827, -2.162, 12.4698], [6.8011, 6.4651, 14.0179], [10.562, -4.285, 8.7643], [8.6413, -2.162, 12.4698], [10.562, -2.2219, 14.2341], [10.562, -0.0045, 8.7566], [8.6635, 2.1178, 12.4175], [10.562, 2.1054, 14.0268], [10.562, 4.285, 8.7531], [8.6634, 6.4522, 12.4175], [2.8805, -2.1054, 14.0268], [14.4027, 0.0, 8.7543], [12.4605, 2.1178, 12.4175], [6.6414, -6.4651, 14.0179], [2.8806, 4.285, 16.2191], [8.6417, -6.4216, 9.4331], [2.8806, 0.0326, 11.7511], [0.9681, 0.037, 14.6492], [4.7949, -2.1371, 9.4186], [6.68, -4.285, 11.7413], [4.7448, -4.285, 14.6142], [4.8009, 2.1483, 9.4331], [6.7213, 0.0, 11.7517], [4.7929, 0.037, 14.6492], [12.4823, -2.1483, 9.4331], [6.7625, 4.285, 11.7413], [5.0309, 4.285, 14.6138], [8.6417, -2.1484, 9.4331], [10.562, -4.285, 11.7803], [8.4117, -4.285, 14.6138], [8.6477, 2.1372, 9.4186], [10.562, -0.0327, 11.7512], [8.6495, -0.037, 14.6492], [8.6477, 6.4328, 9.4186], [10.562, 4.285, 11.745], [8.6978, 4.285, 14.6142], [12.4763, 2.1372, 9.4186], [14.4027, 0.0, 11.7517], [12.4744, -0.037, 14.6492]]}}}}, "for reference, copper's adatom on (111), calculated alike": {"migration barrier, eV": {"r²SCAN": 0.05, "PBEsol": 0.05, "RPBE": 0.05}, "activation energy, with its formation, eV": {"r²SCAN": 0.94, "PBEsol": 0.99, "RPBE": 0.75}}, "doubts": ["Some of these results are doubtful; see the notes after them."], "notes_on_the_results": {"doubts": ["In r²SCAN the Si adatom on (010) forms for under 0.15 eV, so in equilibrium this face wouldn't stay as it was cut."]}, "run_times": ["r²SCAN relaxation of the crystal, and its stresses in each functional, in the DFT code (4 atoms): 77 s on 16 vCPUs (AMD EPYC).", "r²SCAN relaxation of the clean face in the DFT code (8 atoms): 6 s on 16 vCPUs (AMD EPYC).", "r²SCAN relaxation, 2 runs (64 to 65 atoms): 8 to 12 s each on one H100.", "r²SCAN single point, with a search for lower electronic states, in the DFT code (64 atoms): 216 s on 16 vCPUs (Intel Xeon).", "PBEsol single point, with a search for lower electronic states, in the DFT code, 4 runs (64 to 65 atoms): 12 to 22 s each on one H100.", "RPBE single point, with a search for lower electronic states, in the DFT code, 4 runs (64 to 65 atoms): 14 to 17 s each on one H100.", "r²SCAN vibrations in the DFT code (64 atoms): 24 s on one H100.", "search for forms and paths on a learned potential, 2 runs (65 atoms): 282 to 373 s each on 16 vCPUs (AMD EPYC).", "r²SCAN single points on proposed structures in the DFT code, 3 runs (65 atoms): 9 to 14 s each on one H100.", "r²SCAN climbing-image elastic band in the DFT code, 2 runs (65 atoms): 26 to 30 s each on one H100.", "r²SCAN single point, with a search for lower electronic states, in the DFT code, 3 runs (65 atoms): 15 to 17 s each on one H100.", "r²SCAN vibrations, for some of the atoms, in the DFT code, 6 runs (65 atoms): 42 to 54 s each on one H100."]}